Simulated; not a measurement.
{"subject": "Diffusion of one Cu adatom on Ta(110) with In in a quarter of its top layer", "series": ["Adatoms on Ta(110) with In in a quarter of its top layer, in which the adatom changes", "Cu adatoms on Ta(110), with a solute in a quarter of its top layer, in which the solute changes"], "substrate": "The cell has In₄Ta₆₀ and one adatom, in 11.41 × 11.41 Å at 109°, and is 22.5 Å high. It was cut from the bcc crystal (a = 3.294 Å in r²SCAN+rVV10), with close-packed rows along x, and its lowest 32 atoms are held. The added element's arrangement is a chosen model, p(2×2), and wasn't compared with others, such as mixed, clustered or misfitted ones. The clean slab was relaxed in each semilocal method, also from one random shake, which found nothing lower by over 0.02 eV. No other reconstruction was tried, whatever the real face does.", "method": {"r²SCAN+rVV10": "Plane-wave PAW in the DFT code, with a cutoff of 450 eV (the middle of a smooth one), 3 × 3 k-points centred on Γ, Gaussian smearing of 0.15 eV extrapolated to zero, and a dipole correction. Sites and saddles were run without spin, unless a test of each found a lower magnetic state. Each site and saddle is converged to 0.03 eV/Å on DFT's own forces, and each saddle's DFT curvature along its path is negative or nearly zero, unless a doubt says otherwise. Forces had an SCF tolerance of 1e-6 eV an atom, which is looser than the default. Each energy had the default, and the program's search for lower electronic states.", "PBEsol": "Converged in the same way at its own lattice constant (-0.4%), with a cutoff of 420 eV. Its points began at r²SCAN+rVV10's, and it had no search of its own for other sites or paths.", "RPBE": "Converged in the same way at its own lattice constant (+1.4%), with a cutoff of 420 eV. Its points began at r²SCAN+rVV10's, and it had no search of its own for other sites or paths.", "search": "The learned potential PET-MAD-S v1.6.0 and then PET-OMat-S v1.0.0, corrected to this case's 17 r²SCAN+rVV10 points, proposed the structures. From 13 unlike places it found 2 sites and traced 4 paths between sites, and 3 exchanges with one surface atom, of which DFT followed the lowest if it came within about 0.6 eV of the hops. Every energy here is DFT's, but which sites a saddle joins, and the stability of each point in other directions, rest on that corrected potential. An exchange that DFT didn't follow can still end far below the adatom's lowest site.", "left_out": "The energies have no zero-point or thermal part, and no spin–orbit coupling. The cell is neutral, and the surface has no defects but those named."}, "known_errors": ["No measurement on a strained, capped, alloyed or partly covered metal was compared. Against 87 measured barriers on flat faces, mostly of metals, r²SCAN+rVV10's median error is 26% (0.08 eV), more often too high than too low, which misses our mark of 20%. Between cases that share an adatom or a substrate and differ by over 0.1 eV, it has the right order in 169 of 186 pairs, with a mean error of 47% of the mean difference. The measurements have errors too, and those of different laboratories sometimes differ severalfold. On the 67 that all three have, the median errors are 25% in r²SCAN+rVV10, 26% in PBEsol and 19% in RPBE.", "Against 26 measured adsorption energies of metal atoms, nearly all on metals, r²SCAN+rVV10's median error is 26% (0.53 eV; always guessing the measured median gives 15%), and it binds too strongly in 21. That misses our mark of 10%.", "A harder search from other starts, begun on another potential, was made for 24 random cases of this sort. It changed none of 31 barriers by over 0.03 eV, and 2 more had a value in only one of the searches. Rearranged structures are only met by chance, and it met one over 0.1 eV below the usual search's lowest in 1 of those cases. In one its lowest site was 1.6 eV (20%) higher.", "In 15 random cases on flat metals, two more layers with a finer k-mesh and more vacuum changed barriers by a mean of 0.01 eV (2% of their mean size) and at most 0.03 eV, and adsorption energies by a mean of 0.04 eV (1% or less of their mean size) and at most 0.14 eV. In 1 case the larger cell gave no barrier. In one more the two cells' lowest sites were unlike structures, 2.8 eV apart.", "In 11 random cases on flat metals, a wider cell changed barriers by a mean of 0.01 eV (3% of their mean size) and at most 0.07 eV, and adsorption energies by a mean of 0.04 eV (1% of their mean size) and at most 0.11 eV. In one more the two cells' lowest sites were unlike structures, 1.1 eV apart."], "meanings": "An adsorption energy is from the clean slab and the free atom, and is negative where the atom binds. A barrier for hopping is the highest saddle on the lowest route that was found from the adatom's lowest site to a copy of it, less that site's energy. A structure counts as rearranged, and not as a site, if an atom of the slab has left its place, or if the adatom lies over 2 Å below where it would touch the slab from above (by covalent radii).", "energies_eV": {"barrier for hopping, in the easiest direction": {"r²SCAN+rVV10": 0.767, "PBEsol": 0.773, "RPBE": 0.699}, "adsorption energy": {"r²SCAN+rVV10": -3.867, "PBEsol": -3.832, "RPBE": -3.062}}, "agreement_between_methods": ["The barrier for hopping spans 0.074 eV among these 3 methods, or 10% of their mean size.", "The adsorption energy spans 0.805 eV among these 3 methods, or 22% of their mean size.", "They agree on the sign of each energy that more than one of them gives."], "rates_per_second": {"about": "At 25, 100, 250 and 400 °C, for crossing one copy of that saddle from the site that its barrier counts from, by transition-state theory with no tunnelling or recrossing. Every method takes r²SCAN+rVV10's prefactors, which treat the adatom alone, on a held slab, as a quantum harmonic oscillator. The prefactors haven't been checked against measurements, and an error of 0.1 eV in a barrier changes a rate 49-fold at 25 °C and 5.6-fold at 400 °C.", "hopping, in the easiest direction": {"prefactor": "2.3e12, 2.3e12, 2.3e12, 2.3e12 (from vibrations of 2.3, 3.3 and 5.1 THz at the site, and 3.2 and 5.5 THz across the saddle)", "r²SCAN+rVV10": "2.5e-1, 9.9e1, 9.3e4, 4.1e6", "PBEsol": "2.0e-1, 8.2e1, 8.1e4, 3.7e6", "RPBE": "3.5e0, 8.2e2, 4.2e5, 1.3e7", "fastest_over_slowest": "18, 10, 5.2, 3.6"}}, "routes_in_r²SCAN+rVV10": {"barrier for hopping, in the easiest direction": "Routes of this height span the whole plane. On the corrected potential one of them has 2 moves, of 2.6 and 3.1 Å, and advances by (-5.7, 0.0) Å."}, "sites_and_saddles_in_r²SCAN+rVV10": {"lowest site": {"place": "a long bridge (the lattice's own site)", "nearest_neighbours_A": "2 Ta at 2.58, 1 Ta at 2.74", "height_over_the_clean_slab's_outermost_atom_A": 1.36, "most_displaced_atom_of_the_slab": "Ta, by 0.08 Å", "adatom's_Bader_charge_e": -0.44, "adatom's_Hirshfeld_moment_muB": 0.0, "change_in_the_work_function_eV": -0.14, "atoms_around_the_adatom_A": "Cu 0.00 0.00 0.00; Ta 0.85 1.51 -1.91; Ta -1.14 -1.31 -1.91; Ta 1.74 -1.23 -1.71; In -2.05 1.45 -1.39; Ta -0.13 0.09 -4.07; In -0.14 -3.96 -1.33; In 3.69 1.45 -1.33"}, "saddle of the hop": {"energy_over_the_lowest_site_eV": 0.767, "place": "0.5 Å from a short bridge", "nearest_neighbours_A": "1 Ta at 2.43, 1 In at 2.58", "height_over_the_clean_slab's_outermost_atom_A": 1.58, "most_displaced_atom_of_the_slab": "In, by 0.13 Å", "adatom's_Bader_charge_e": -0.29, "adatom's_Hirshfeld_moment_muB": 0.0, "change_in_the_work_function_eV": -0.16, "adatom's_rough_share_of_the_motion_along_the_path": 0.94, "atoms_around_the_adatom_A": "Cu 0.00 0.00 0.00; Ta 1.03 -0.05 -2.20; In -1.96 -0.05 -1.68; Ta 0.03 2.58 -1.91; Ta -0.92 -2.75 -2.12; Ta 1.92 -2.75 -1.93; In 3.83 -0.07 -1.53"}, "other site 1": {"energy_over_the_lowest_site_eV": 0.337, "nearest_neighbours_A": "1 Ta at 2.53, 1 In at 2.58, 2 Ta at 2.71", "height_over_the_clean_slab's_outermost_atom_A": 1.34, "most_displaced_atom_of_the_slab": "In, by 0.71 Å", "adatom's_Bader_charge_e": -0.45, "adatom's_Hirshfeld_moment_muB": 0.0, "change_in_the_work_function_eV": -0.05, "atoms_around_the_adatom_A": "Cu 0.00 0.00 0.00; Ta 1.03 1.46 -1.79; In -1.38 -1.95 -0.95; Ta -1.77 0.90 -1.84; Ta 1.43 -1.38 -1.84; Ta -0.09 -0.13 -3.97"}}, "clean_surface": {"work_function_eV": {"r²SCAN+rVV10": 4.57, "PBEsol": 4.52, "RPBE": 4.28}, "top_layer's_d_band_centre_from_the_Fermi_level_eV": {"r²SCAN+rVV10": {"Ta": 1.18}}}, "free_atom": {"moment_muB": {"r²SCAN+rVV10": 1.0, "PBEsol": 1.0, "RPBE": 1.0}}, "run_times": ["r²SCAN+rVV10 relaxation of a bulk metal in the DFT code (1 atoms): 12 s on 8 vCPUs (AMD EPYC).", "r²SCAN+rVV10 relaxation of a clean slab (64 atoms): 831 s on 16 vCPUs (AMD EPYC).", "search for sites and paths on the learned potential PET-MAD-S v1.6.0 (65 atoms): 334 s on 8 vCPUs (AMD EPYC).", "r²SCAN+rVV10 single points that steer the search in the DFT code, 3 runs (65 atoms): 278 to 425 s each on 16 vCPUs (AMD EPYC, Intel Xeon).", "search for sites and paths on the learned potential PET-OMat-S v1.0.0, corrected to the DFT points so far, 3 runs (65 atoms): 79 to 167 s each on 8 vCPUs (AMD EPYC, Intel Xeon).", "r²SCAN+rVV10 points that settle a minimum, and its search for lower states, in the DFT code, 2 runs (65 atoms): 936 to 1,029 s each on 16 vCPUs (AMD EPYC).", "r²SCAN+rVV10 points that settle a saddle, and its search for lower states, in the DFT code (65 atoms): 1,205 s on 16 vCPUs (AMD EPYC).", "r²SCAN+rVV10 single point of a clean slab, with the search for lower states, in the DFT code (64 atoms): 963 s on 16 vCPUs (AMD EPYC).", "r²SCAN+rVV10 states of a free atom in the DFT code (1 atoms): 31 s on 8 vCPUs (AMD EPYC).", "r²SCAN+rVV10 single points for the adatom's vibrations in the DFT code, 2 runs (65 atoms): 398 to 729 s each on 16 vCPUs (AMD EPYC, Intel Xeon).", "PBEsol relaxation of a bulk metal in the DFT code (1 atoms): 8 s on 8 vCPUs (AMD EPYC).", "PBEsol relaxation of a clean slab, 2 runs (64 atoms): 64 to 1,474 s each on 16 vCPUs (Intel Xeon).", "PBEsol single point of a clean slab, with the search for lower states, in the DFT code (64 atoms): 569 s on 16 vCPUs (Intel Xeon).", "PBEsol states of a free atom in the DFT code (1 atoms): 11 s on 8 vCPUs (AMD EPYC).", "PBEsol points that settle a minimum, and its search for lower states, in the DFT code (65 atoms): 670 s on 16 vCPUs (Intel Xeon).", "PBEsol points that settle a saddle, and its search for lower states, in the DFT code (65 atoms): 710 s on 16 vCPUs (Intel Xeon 6975P-C).", "RPBE relaxation of a bulk metal in the DFT code (1 atoms): 9 s on 8 vCPUs (AMD EPYC).", "RPBE relaxation of a clean slab, 2 runs (64 atoms): 52 to 456 s each on 16 vCPUs (AMD EPYC).", "RPBE single point of a clean slab, with the search for lower states, in the DFT code (64 atoms): 601 s on 16 vCPUs (Intel Xeon).", "RPBE states of a free atom in the DFT code (1 atoms): 11 s on 8 vCPUs (AMD EPYC).", "RPBE points that settle a minimum, and its search for lower states, in the DFT code (65 atoms): 701 s on 16 vCPUs (AMD EPYC).", "RPBE points that settle a saddle, and its search for lower states, in the DFT code (65 atoms): 522 s on 16 vCPUs (AMD EPYC)."]}